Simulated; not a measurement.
{"title": "Mg(C₅H₅)₂(g) + H* → MgC₅H₅* + C₅H₆(g), at a surface N atom on H-covered In₀.₂₅Ga₀.₇₅N(000-1)", "sort": "exchange with a surface group", "process": "epitaxy on In₀.₂₅Ga₀.₇₅N from the vapour, or its doping, pretreatment or contamination", "equation": "Mg(C₅H₅)₂(g) + H* → MgC₅H₅* + C₅H₆(g)", "surface": "H-covered In₀.₂₅Ga₀.₇₅N(000-1): the face that ends in N. Three top atoms in four bear H. The site is a surface N atom. In the equation, * marks a group on the surface.", "molecules": ["magnesocene"], "series": [{"series": "exchange with a surface group, as the crystal changes (reaction: Mg(C₅H₅)₂(g) + H* → MgC₅H₅* + C₅H₆(g); face: (000-1); cover of the other sites: H; at a surface N atom, with one top atom in four uncovered)", "what_changes": "the crystal", "here": "In₀.₂₅Ga₀.₇₅N"}, {"series": "exchange with a surface group, as the face changes (reaction: Mg(C₅H₅)₂(g) + H* → MgC₅H₅* + C₅H₆(g); crystal: In₀.₂₅Ga₀.₇₅N; cover of the other sites: H)", "what_changes": "the face", "here": "(000-1), at a surface N atom, with one top atom in four uncovered"}], "method": {"slab": "The slab has 8 atomic layers, and was built at the weighted mean of the r²SCAN+rVV10 lattice constants of GaN and InN. Its atoms are in one fixed random arrangement, apart from the site's, and other arrangements would give other values. Its lowest two layers are held, as is the underside's ending of H on three dangling bonds in four and NH₃ on the fourth. The top's reconstruction and cover were chosen, and weren't tested against others. For this record DFT relaxed all but the 45 held atoms of the slab's 126 (Ga₃₆In₁₂N₅₁H₂₇), in a periodic cell of 11.32 by 11.32 Å at 120° (1.11 nm²) that is 30 Å high.", "dft": "Plane-wave PAW DFT in our DFT code, with a cutoff of 510 eV (around which the plane waves fade out), a 2×2 mesh of k-points shifted from Γ by 0.5 and 0.5 of a step, Gaussian smearing of 0.02 eV and a dipole correction. Each gas is one molecule in a box, at the same cutoff. Structures were converged on r²SCAN+rVV10's own forces, to 0.03 eV/Å unless a doubt says otherwise, by our optimiser, in which a learned potential only chooses the next point. Each energy is then a single point with a search for lower electronic states, magnetic ones included. The values in HSE06-D3(BJ), rev-vdW-DF2, RPBE and ωB97M-V are such single points on r²SCAN+rVV10's structures, and not those methods' own minima or saddles. RPBE has no dispersion term, so can put a state that dispersion binds, as it does a large adsorbed molecule, far too high.", "search": "Paths were searched with the potential PET-MAD (PET-MAD-S 1.6, learned from r²SCAN without spin), with D3(BJ) added. From 2 choices of reacting atoms it relaxed 112 poses with the bonds half made, tried to climb from 16 of them to saddles, and drove the bonds from 10 other starts, and found 8 paths, repeats included. A first search, which drew the gas to the group's own site, gave a higher path. This one drew it to the bare atoms beside that site. 2 of the lowest paths were then tried in DFT. The record gives one that runs downhill from the gas if there is one, and otherwise the lowest, preferring those without side reactions. Each saddle has a negative curvature in DFT, and was followed down on both sides. A lower path, or another reaction altogether, may exist. Any barrier between the gas and the path's start wasn't searched for in DFT.", "zero_point_terms": "They are harmonic, from the vibrations of 19 atoms at and around the reacting bonds, with all the others held. Each is for r²SCAN+rVV10's own states, and needn't suit a method whose value is between others. None is given for a value whose free molecule isn't wholly among those atoms.", "warnings": "The optimiser's points go through the program's interface for dynamics, which can warn of a trajectory's energy whenever the search jumps to an unrelated structure. A real change of electronic state at a given structure shows against its single point, and is then listed as a doubt."}, "known_errors": ["This sort of step hasn't been checked against measurements. Where 17 of our saddles' energies from the gas were set against experiments, mostly for small molecules on silicon and metals, r²SCAN+rVV10 was off by 0.38 eV on average (70% of their mean size), and too low in 16. On the same structures the error was 0.30 eV (55%) in rev-vdW-DF2, 0.28 eV (51%) in RPBE.", "In 94 random steps of this kind, a second search with two to four times the tries found a path more than 0.1 eV lower, or one with no barrier, in 6, where barriers averaged 1.0 eV. Six slower ones hadn't ended, and neither search can find a mechanism that wasn't among its routes.", "On our structures, mostly of non-metals, VASP's single points repeated 133 of r²SCAN+rVV10's barriers to 0.008 eV on average (1% of their mean size), and 159 reaction energies to 0.012 eV (1%). A finer k-mesh moved such values by under 0.01 eV on average (under 1%), and by 0.17 eV at most.", "Energies are electronic ones, extrapolated to no smearing, with no zero-point, thermal or entropy terms and no spin–orbit coupling. They hold for this slab and coverage, and the slab's size wasn't varied for this case."], "doubts": ["Some of these results are doubtful; see the notes after them."], "reacting_bonds": {"site_and_mechanism": "the molecule's C atom bonds to the surface group's H atom, and the rest of the molecule stays on the surface", "bonds_to_form": ["C128–H125"], "bonds_to_break": ["Mg127–C128", "N5–H125"], "pairs_that_the_search_drew_together": ["Mg127–N1"], "bonds_free_to_break_or_stay": ["Mg127–C129", "Mg127–C130", "Mg127–C131", "Mg127–C132"]}, "outcome": "One saddle was found on the path.", "values": [{"quantity": "barrier", "definition": "The energy of the saddle less that of the adsorbed complex. The path itself starts 0.17 eV above the latter, and no barrier between those two was calculated.", "eV": {"r²SCAN+rVV10": 1.62, "HSE06-D3(BJ)": 1.75, "rev-vdW-DF2": 1.45, "RPBE": 1.18, "ωB97M-V": 1.7}, "agreement": "The slab's 4 methods with dispersion span 0.30 eV, or 19% of r²SCAN+rVV10's value.", "zero_point_term_to_add_eV": {"r²SCAN+rVV10": -0.03}}, {"quantity": "saddle's energy from the gas", "definition": "The energy of the saddle less that of the reactants apart. It's negative where the saddle lies below the gas's level.", "eV": {"r²SCAN+rVV10": 0.3, "HSE06-D3(BJ)": 0.12, "rev-vdW-DF2": 0.28, "RPBE": 1.39, "ωB97M-V": 0.25}, "agreement": "The slab's 4 methods with dispersion agree on the sign, and span 0.18 eV, or 60% of r²SCAN+rVV10's value. RPBE, without dispersion, has the same sign as r²SCAN+rVV10."}, {"quantity": "reverse barrier", "definition": "The energy of the saddle less that of the path's end.", "eV": {"r²SCAN+rVV10": 0.22, "HSE06-D3(BJ)": 0.22, "rev-vdW-DF2": 0.21, "RPBE": 0.22, "ωB97M-V": 0.27}, "agreement": "The slab's 4 methods with dispersion span 0.06 eV, or 27% of r²SCAN+rVV10's value.", "zero_point_term_to_add_eV": {"r²SCAN+rVV10": -0.02}}, {"quantity": "largest rise", "definition": "Each method's own largest rise from one state to a later one, between the reactants and the products, among the states that it calculated. In r²SCAN+rVV10 it's from the adsorbed complex to the saddle.", "eV": {"r²SCAN+rVV10": 1.62, "HSE06-D3(BJ)": 1.75, "rev-vdW-DF2": 1.45, "RPBE": 1.39, "ωB97M-V": 1.7}, "agreement": "The slab's 4 methods with dispersion span 0.30 eV, or 19% of r²SCAN+rVV10's value.", "zero_point_term_to_add_eV": {"r²SCAN+rVV10": -0.03}}, {"quantity": "adsorption energy", "definition": "The energy of the adsorbed complex less that of the reactants apart. It's negative where the gas binds, before it reacts. In that state a ligand has slipped on its centre (Mg127–C129, Mg127–C130 and Mg127–C131 parted). Only places near the reacting sites were searched.", "eV": {"r²SCAN+rVV10": -1.32, "HSE06-D3(BJ)": -1.63, "rev-vdW-DF2": -1.17, "RPBE": 0.21, "ωB97M-V": -1.44}, "agreement": "The slab's 4 methods with dispersion agree on the sign, and span 0.46 eV, or 35% of r²SCAN+rVV10's value. RPBE, without dispersion, has the opposite sign to r²SCAN+rVV10."}, {"quantity": "reaction energy", "definition": "The energy of the products apart less that of the reactants apart. It's negative where the step releases energy. The surface after was relaxed from this path's end, and may not be in its lowest form.", "eV": {"r²SCAN+rVV10": 0.13, "HSE06-D3(BJ)": -0.07, "rev-vdW-DF2": 0.04, "RPBE": 0.36, "ωB97M-V": 0.05}, "agreement": "The slab's 4 methods with dispersion disagree on the sign, and span 0.20 eV, or 154% of r²SCAN+rVV10's value. RPBE, without dispersion, has the same sign as r²SCAN+rVV10."}, {"quantity": "reaction energy before anything leaves", "definition": "The energy of the path's end less that of the reactants apart.", "eV": {"r²SCAN+rVV10": 0.08, "HSE06-D3(BJ)": -0.1, "rev-vdW-DF2": 0.07, "RPBE": 1.17, "ωB97M-V": -0.02}, "agreement": "The slab's 4 methods with dispersion disagree on the sign, and span 0.18 eV. RPBE, without dispersion, has the same sign as r²SCAN+rVV10."}, {"quantity": "desorption energy of what leaves", "definition": "The energy of the products apart less that of the path's end. It includes the surface's relaxation afterwards, and no barrier to it was searched for.", "eV": {"r²SCAN+rVV10": 0.05, "HSE06-D3(BJ)": 0.03, "rev-vdW-DF2": -0.04, "RPBE": -0.8, "ωB97M-V": 0.07}, "agreement": "The slab's 4 methods with dispersion disagree on the sign, and span 0.11 eV. RPBE, without dispersion, has the opposite sign to r²SCAN+rVV10.", "zero_point_term_to_add_eV": {"r²SCAN+rVV10": -0.04}}], "rate_constants": {"about": "log₁₀ of rates in s⁻¹ over one saddle at one site, by harmonic transition-state theory. Each takes its method's energies, and r²SCAN+rVV10's quantum vibrations of the atoms that the zero-point terms cover, with those under 50 cm⁻¹ raised to that. The spread is that of the methods with dispersion. It isn't the whole error, since tunnelling, other paths, anharmonic motion and the other atoms' entropy are left out. None is given where a barrier is too low for the theory, or from a molecule that the method binds by under 3kT. They haven't been checked against measurements, and aren't rates of growth or etching.", "tables": [{"of": "From the adsorbed complex over the saddle. The molecule can desorb instead, so this doesn't rank gases by how readily they react.", "rates": [{"celsius": 700, "log10_per_second": {"r²SCAN+rVV10": 4.7, "HSE06-D3(BJ)": 4.0, "rev-vdW-DF2": 5.5, "RPBE": null, "ωB97M-V": 4.3}, "spread_in_decades": 1.5}, {"celsius": 900, "log10_per_second": {"r²SCAN+rVV10": 6.1, "HSE06-D3(BJ)": 5.5, "rev-vdW-DF2": 6.8, "RPBE": null, "ωB97M-V": 5.7}, "spread_in_decades": 1.3}, {"celsius": 1100, "log10_per_second": {"r²SCAN+rVV10": 7.1, "HSE06-D3(BJ)": 6.6, "rev-vdW-DF2": 7.7, "RPBE": null, "ωB97M-V": 6.8}, "spread_in_decades": 1.1}]}]}, "notes": ["A separate search over sites and conformers found no product of this equation alone that lies more than 0.05 eV below this path's.", "The first search's path had its top at +0.30 eV from the reactants apart in r²SCAN+rVV10, and a saddle at which none of the step's bonds was clearly changing. So the search was repeated from another seed. That gave a path whose saddles and end reach +0.30 eV, and whose last energy, with any further reactions, is +0.29 eV. It was less sound or not clearly better, so this record gives the first. The first's last energy is +0.13 eV."], "states": {"about": "All of these are r²SCAN+rVV10's, unless a key names another method. An atom's number is its place in the cell, and a bonded neighbour is any atom within about 1.3 times the sum of the covalent radii, which at a saddle can be a mere contact. Energies count from the surface before the step, with any arriving gas far away. An imaginary wavenumber is from DFT's curvature along a direction that the optimiser's model gave, so its size is a lower limit. Stiff vibrations are the harmonic ones above 1300 cm⁻¹, of the atoms around the reacting bonds alone. A slab's gap and edges are those of the whole thin slab at its k-points, surface states and underside included, so they aren't the material's own. Those points omit Γ, so they can overstate even the slab's gap, and serve only to compare states. Where a molecule has no bound empty level, its LUMO is a state of its box. The dipole is the whole cell's, and is positive where its positive end is on top.", "in_order": [{"state": "the surface before the step", "is": "a minimum", "lengths_Å": {"N5–H125": 1.02}, "stiff_vibrations_per_cm": [3464], "bonded_neighbours_Å": {"N1": "Ga23 1.87, In15 2.07, In13 2.08", "N5": "H125 1.02, Ga18 1.94, In19 2.14, In15 2.15", "H125": "N5 1.02"}, "bader_charges_e": {"N1": -1.54, "N5": -1.44, "H125": 0.34}, "gap_eV": {"r²SCAN+rVV10": 2.46, "HSE06-D3(BJ)": 3.21}, "band_edges_from_the_vacuum_eV": {"r²SCAN+rVV10": {"highest_filled": -4.4, "lowest_empty": -1.94}, "HSE06-D3(BJ)": {"highest_filled": -4.84, "lowest_empty": -1.63}}, "dipole_e_Å": 0.26}, {"state": "the arriving gas", "is": "a molecule of MgC₁₀H₁₀", "lengths_Å": {"Mg127–C128": 2.32, "Mg127–C129": 2.32, "Mg127–C130": 2.32, "Mg127–C131": 2.32, "Mg127–C132": 2.32}, "bonded_neighbours_Å": {"Mg127": "10 C at 2.32 to 2.32", "C128": "H133 1.08, C132 1.42, C129 1.42, Mg127 2.32", "C129": "H134 1.08, C130 1.42, C128 1.42, Mg127 2.32", "C130": "H135 1.08, C129 1.42, C131 1.42, Mg127 2.32", "C131": "H136 1.08, C132 1.42, C130 1.42, Mg127 2.32", "C132": "H137 1.08, C128 1.42, C131 1.42, Mg127 2.32"}, "bader_charges_e": {"Mg127": 1.71, "C128": -0.2, "C129": -0.2, "C130": -0.2, "C131": -0.2, "C132": -0.2}, "homo_lumo_gap_eV": {"r²SCAN+rVV10": 5.24, "HSE06-D3(BJ)": 5.37}}, {"state": "the adsorbed complex", "is": "a minimum off the path, the lowest that was found with the gas whole, which may lie at another site", "energy_eV": -1.32, "lengths_Å": {"Mg127–C128": 2.4, "Mg127–C129": 3.48, "Mg127–C130": 4.0, "Mg127–C131": 3.47, "Mg127–C132": 2.39, "Mg127–N1": 2.06, "Mg127–In13": 3.49}, "bonded_neighbours_Å": {"N1": "Ga23 1.91, Mg127 2.06, In15 2.12, In13 2.13", "In13": "N1 2.13, N4 2.14, N11 2.15, N25 2.16", "Mg127": "N1 2.06, C132 2.39, C128 2.40, C141 2.44, C140 2.45, C139 2.46, C142 2.46, C138 2.47", "C128": "H133 1.08, C129 1.41, C132 1.44, Mg127 2.40", "C129": "H134 1.08, C130 1.40, C128 1.41", "C130": "H135 1.08, C129 1.40, C131 1.41", "C131": "H136 1.08, C130 1.41, C132 1.41", "C132": "H137 1.08, C131 1.41, C128 1.44, Mg127 2.39"}, "bader_charges_e": {"N1": -1.73, "In13": 1.59, "Mg127": 1.7, "C128": -0.28, "C129": -0.09, "C130": -0.1, "C131": -0.09, "C132": -0.28, "sum over the atoms from the gas": 0.03}, "gap_eV": {"r²SCAN+rVV10": 2.24, "HSE06-D3(BJ)": 2.92}, "dipole_e_Å": -0.45}, {"state": "the path's start", "is": "a minimum", "energy_eV": -1.15, "lengths_Å": {"C128–H125": 2.41, "Mg127–C128": 2.43, "N5–H125": 1.02, "Mg127–N1": 2.1, "Mg127–C129": 2.31, "Mg127–C130": 3.09, "Mg127–C131": 3.56, "Mg127–C132": 3.25}}, {"state": "the saddle", "is": "a saddle", "energy_eV": 0.3, "lengths_Å": {"C128–H125": 1.12, "Mg127–C128": 3.05, "N5–H125": 2.12, "Mg127–N1": 1.99, "Mg127–C129": 2.49, "Mg127–C130": 3.37, "Mg127–C131": 4.18, "Mg127–C132": 4.03}, "angles_deg": {"Mg127–C128–H125": 120, "N5–H125–C128": 134}, "imaginary_wavenumber_per_cm": 54, "bonded_neighbours_Å": {"N1": "Ga23 1.92, Mg127 1.99, In13 2.14, In15 2.17", "N5": "Ga18 1.88, In15 2.07, In19 2.08", "H125": "C128 1.12", "Mg127": "N1 1.99, C141 2.33, C140 2.34, C142 2.37, C139 2.38, C138 2.41, C129 2.49", "C128": "H133 1.10, H125 1.12, C132 1.48, C129 1.49", "C129": "H134 1.08, C130 1.36, C128 1.49, Mg127 2.49", "C130": "H135 1.08, C129 1.36, C131 1.45", "C131": "H136 1.08, C132 1.36, C130 1.45", "C132": "H137 1.08, C131 1.36, C128 1.48"}, "bader_charges_e": {"N1": -1.77, "N5": -1.54, "H125": 0.17, "Mg127": 1.7, "C128": -0.05, "C129": -0.21, "C130": -0.03, "C131": -0.03, "C132": -0.04}, "gap_eV": {"r²SCAN+rVV10": 1.99, "HSE06-D3(BJ)": 2.78}, "dipole_e_Å": 0.41}, {"state": "the path's end", "is": "a minimum", "energy_eV": 0.08, "lengths_Å": {"C128–H125": 1.1, "Mg127–C128": 3.56, "N5–H125": 4.11, "Mg127–N1": 1.98, "Mg127–C129": 2.56, "Mg127–C130": 2.73, "Mg127–C131": 3.73, "Mg127–C132": 4.12}, "bonded_neighbours_Å": {"N1": "Ga23 1.91, Mg127 1.98, In13 2.13, In15 2.17", "N5": "Ga18 1.89, In15 2.08, In19 2.09", "H125": "C128 1.10", "Mg127": "N1 1.98, C140 2.35, C139 2.36, C141 2.37, C138 2.40, C142 2.40, C129 2.56", "C128": "H133 1.10, H125 1.10, C132 1.49, C129 1.50", "C129": "H134 1.10, C130 1.36, C128 1.50, Mg127 2.56", "C130": "H135 1.09, C129 1.36, C131 1.46", "C131": "H136 1.08, C132 1.35, C130 1.46", "C132": "H137 1.08, C131 1.35, C128 1.49"}, "bader_charges_e": {"N1": -1.77, "N5": -1.55, "H125": 0.06, "Mg127": 1.7, "C128": 0.01, "C129": -0.22, "C130": -0.13, "C131": -0.03, "C132": -0.04}, "gap_eV": {"r²SCAN+rVV10": 1.71, "HSE06-D3(BJ)": 2.57}, "dipole_e_Å": 0.56}, {"state": "the surface after the step", "is": "a minimum", "lengths_Å": {"Mg127–N1": 2.16}, "bonded_neighbours_Å": {"N1": "Ga23 1.92, In13 2.12, In15 2.15, Mg127 2.16", "N5": "Ga18 1.93, Mg127 2.11, In15 2.13, In19 2.13", "Mg127": "N5 2.11, N1 2.16, C142 2.34, C138 2.36, C141 2.37, C139 2.38, C140 2.39"}, "bader_charges_e": {"N1": -1.7, "N5": -1.7, "Mg127": 1.71}, "gap_eV": {"r²SCAN+rVV10": 2.4, "HSE06-D3(BJ)": 3.2}, "band_edges_from_the_vacuum_eV": {"r²SCAN+rVV10": {"highest_filled": -5.05, "lowest_empty": -2.65}, "HSE06-D3(BJ)": {"highest_filled": -5.54, "lowest_empty": -2.34}}, "dipole_e_Å": -0.18, "other_bonds_since_the_reactants": "N5–Mg127 formed"}, {"state": "the leaving gas", "is": "a molecule of C₅H₆", "lengths_Å": {"C128–H125": 1.1}, "bonded_neighbours_Å": {"H125": "C128 1.10", "C128": "H125 1.10, H133 1.10, C129 1.50, C132 1.50", "C129": "H134 1.08, C130 1.35, C128 1.50", "C130": "H135 1.08, C129 1.35, C131 1.46", "C131": "H136 1.08, C132 1.35, C130 1.46", "C132": "H137 1.08, C131 1.35, C128 1.50"}, "bader_charges_e": {"H125": 0.03, "C128": 0.02, "C129": -0.05, "C130": -0.04, "C131": -0.04, "C132": -0.05}, "homo_lumo_gap_eV": {"r²SCAN+rVV10": 4.15, "HSE06-D3(BJ)": 5.0}}]}, "structures": {"about": "Positions in Å of the reacting groups and the atoms that hold them, with the vacuum along +z. The slab is periodic in its plane, so two bonded atoms may be printed a cell apart. The minima and saddles are r²SCAN+rVV10's.", "the path's start": "N1 1.78 -0.19 17.20; N5 2.10 3.25 16.92; In13 3.73 -0.02 16.35; In15 0.94 1.56 16.34; Ga18 3.85 3.32 16.11; In19 1.03 5.01 16.40; Ga23 0.96 -1.62 16.24; H125 2.22 3.23 17.93; Mg127 1.52 -0.24 19.28; C128 1.15 2.12 19.79; C129 2.56 1.77 19.79; C130 2.98 1.76 21.13; C131 1.89 2.11 21.94; C132 0.78 2.33 21.12; H133 0.55 2.40 18.93; H134 3.20 1.70 18.92; H135 3.98 1.52 21.47; H136 1.91 2.16 23.02; H137 -0.21 2.60 21.46; C138 0.52 -2.50 19.59; C139 1.85 -2.53 20.09; C140 1.93 -1.60 21.16; C141 0.65 -1.01 21.32; C142 -0.21 -1.55 20.34; H143 0.11 -3.14 18.83; H144 2.64 -3.19 19.77; H145 2.80 -1.39 21.76; H146 0.40 -0.25 22.04; H147 -1.27 -1.34 20.24", "the saddle": "N1 1.80 -0.19 17.17; N5 2.11 3.24 17.06; In13 3.75 -0.01 16.30; In15 0.98 1.65 16.36; Ga18 3.76 3.32 16.16; In19 1.08 4.95 16.44; Ga23 0.96 -1.62 16.21; H125 1.83 3.28 19.17; Mg127 1.63 -0.44 19.13; C128 1.67 2.50 19.94; C129 2.86 1.60 19.84; C130 3.50 1.60 21.04; C131 2.75 2.39 21.99; C132 1.67 2.91 21.36; H133 0.70 2.07 19.64; H134 3.28 1.29 18.89; H135 4.45 1.12 21.25; H136 3.03 2.54 23.02; H137 0.91 3.53 21.81; C138 0.35 -2.38 19.76; C139 1.63 -2.48 20.35; C140 1.78 -1.40 21.26; C141 0.60 -0.62 21.22; C142 -0.29 -1.23 20.29; H143 -0.08 -3.07 19.05; H144 2.34 -3.28 20.19; H145 2.65 -1.21 21.87; H146 0.41 0.26 21.80; H147 -1.29 -0.90 20.06", "the path's end": "N1 1.81 -0.18 17.16; N5 2.12 3.22 17.09; In13 3.75 -0.01 16.29; In15 0.98 1.66 16.34; Ga18 3.76 3.31 16.16; In19 1.10 4.93 16.47; Ga23 0.96 -1.62 16.22; H125 3.24 3.47 21.04; Mg127 1.57 -0.19 19.12; C128 2.96 2.41 21.11; C129 3.11 1.74 19.77; C130 4.01 0.73 19.92; C131 4.47 0.66 21.29; C132 3.87 1.64 22.00; H133 1.92 2.41 21.47; H134 2.69 2.17 18.85; H135 4.39 0.10 19.12; H136 5.18 -0.07 21.67; H137 4.00 1.84 23.06; C138 0.18 -1.98 19.90; C139 1.30 -1.85 20.77; C140 1.20 -0.59 21.41; C141 0.05 0.07 20.92; C142 -0.58 -0.80 19.99; H143 -0.05 -2.85 19.30; H144 2.05 -2.60 20.95; H145 1.90 -0.20 22.14; H146 -0.31 1.04 21.22; H147 -1.52 -0.60 19.48"}, "notes_on_the_results": {"doubts": ["What leaves is still bonded at the path's end (Mg127–C129), yet its leaving costs little or nothing. The surface's rearrangement afterwards probably hides that cost, so the desorption energy and the largest rise may be far too low.", "Another proposed path, which might be lower, came to nothing in DFT. The path has a hump, at which no saddle was found.", "At the saddle none of the step's own bonds is clearly forming or breaking: each is either well beyond a bond's length or little changed by the unstable mode, in which H125 moves most. So it's either a very loose saddle or that of another motion on the way, such as a group's turning. Values that rest on it are this path's, and a better path may lie lower."]}, "run_times": ["relaxations with the learned potential PET-MAD and D3(BJ) (126 atoms): 29 s on 8 vCPUs (Intel Xeon).", "search for the step's paths with the learned potential PET-MAD and D3(BJ), 3 runs (147 atoms): 3,472 to 11,127 s each on 16 vCPUs (AMD EPYC).", "r²SCAN+rVV10 relaxation in our DFT code, with the learned potential PET-MAD choosing the steps, 14 runs (126 to 147 atoms): 79 to 837 s each on 16 vCPUs (AMD EPYC, Intel Xeon, Intel Xeon 6975P-C).", "r²SCAN+rVV10 single point in our DFT code, with a search for lower electronic states, 23 runs (126 to 147 atoms): 114 to 826 s each on 16 vCPUs (AMD EPYC, AMD EPYC 9755, Intel Xeon, Intel Xeon 6975P-C).", "r²SCAN+rVV10 relaxation of a molecule in our DFT code, with the learned potential PET-MAD choosing the steps, 4 runs (11 to 21 atoms): 22 to 71 s each on 8 vCPUs (AMD EPYC, Intel Xeon).", "r²SCAN+rVV10 single point of a molecule in our DFT code, with a search for lower electronic states, 4 runs (11 to 21 atoms): 32 to 72 s each on 8 vCPUs (AMD EPYC, AMD EPYC 9755, Intel Xeon).", "r²SCAN+rVV10 search for saddles and their ends in our DFT code, with the learned potential PET-MAD choosing the steps, 7 runs (147 atoms): 862 to 12,936 s each on 16 vCPUs (AMD EPYC, Intel Xeon).", "rev-vdW-DF2 single point of a molecule in our DFT code, with a search for lower electronic states, 4 runs (11 to 21 atoms): 18 to 42 s each on 8 vCPUs (AMD EPYC, Intel Xeon).", "RPBE single point of a molecule in our DFT code, with a search for lower electronic states, 4 runs (11 to 21 atoms): 10 to 21 s each on 8 vCPUs (AMD EPYC, Intel Xeon).", "HSE06-D3(BJ) single point of a molecule in our DFT code, with a search for lower electronic states (21 atoms): 11 s on one H200.", "ωB97M-V single point of a molecule in our DFT code, with a search for lower electronic states (21 atoms): 17 s on one H200.", "HSE06-D3(BJ) single point of a molecule in our DFT code, with a search for lower electronic states, 3 runs (11 atoms): 21 to 48 s each on 8 vCPUs (AMD EPYC, Intel Xeon).", "ωB97M-V single point of a molecule in our DFT code, with a search for lower electronic states, 3 runs (11 atoms): 54 to 111 s each on 8 vCPUs (AMD EPYC, Intel Xeon).", "rev-vdW-DF2 single point in our DFT code, with a search for lower electronic states, 2 runs (126 to 136 atoms): 220 to 284 s each on 16 vCPUs (Intel Xeon).", "RPBE single point in our DFT code, with a search for lower electronic states, 2 runs (126 to 136 atoms): 133 to 191 s each on 16 vCPUs (Intel Xeon).", "HSE06-D3(BJ) single point in our DFT code, with a search for lower electronic states (126 atoms): 1,491 s on 16 vCPUs (Intel Xeon Platinum 8488C).", "ωB97M-V single point in our DFT code, with a search for lower electronic states (126 atoms): 2,697 s on 16 vCPUs (AMD EPYC 9R45).", "rev-vdW-DF2 single points on 4 structures in our DFT code, with a search for lower electronic states, 3 runs (147 atoms): 509 to 1,042 s each on 16 vCPUs (AMD EPYC, Intel Xeon).", "RPBE single points on 4 structures in our DFT code, with a search for lower electronic states, 3 runs (147 atoms): 349 to 1,033 s each on 16 vCPUs (AMD EPYC, Intel Xeon).", "HSE06-D3(BJ) single points on 4 structures in our DFT code, with a search for lower electronic states (147 atoms): 7,254 s on 16 vCPUs (Intel Xeon Platinum 8488C).", "a run of our DFT code that needed more memory (147 atoms): 10,542 s on 16 vCPUs (AMD EPYC 9755).", "ωB97M-V single points on 4 structures in our DFT code, with a search for lower electronic states (147 atoms): 13,047 s on 32 vCPUs (AMD EPYC 9755).", "r²SCAN+rVV10 force constants by finite differences in our DFT code, 15 runs (126 to 147 atoms): 447 to 6,630 s each on 16 vCPUs (AMD EPYC, AMD EPYC 9755, Intel Xeon).", "r²SCAN+rVV10 force constants by finite differences in our DFT code, 4 runs (11 to 21 atoms): 165 to 402 s each on 8 vCPUs (AMD EPYC, Intel Xeon).", "HSE06-D3(BJ) single points on 4 structures in our DFT code, with a search for lower electronic states, 2 runs (147 atoms): 107 to 120 s each on one H100.", "ωB97M-V single points on 4 structures in our DFT code, with a search for lower electronic states, 2 runs (147 atoms): 276 to 300 s each on one H100.", "search for the lowest product with the learned potential PET-MAD and D3(BJ) (147 atoms): 692 s on 16 vCPUs (AMD EPYC).", "HSE06-D3(BJ) single point in our DFT code, with a search for lower electronic states (136 atoms): 25 s on one H100.", "ωB97M-V single point in our DFT code, with a search for lower electronic states (136 atoms): 70 s on one H100."]}